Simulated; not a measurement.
{"formula": "Mg4MnRh5", "space_group": "P4/mmm", "property": "magnetic moments under pressure", "method": {"name": "r²SCAN, from cells of slightly less and more volume with the shape and atoms relaxed, at 0 K", "program": "dft", "known_error": "In our tests of r²SCAN on three strongly magnetic metals, the net moment's fall with pressure was within 12% of the measured one in two of them, but three times too small in YFe₂, and in 29 crystals whose d ln m/d ln V was 1 or more, another meta-GGA found no magnetic order in half, and typically differed by a factor of two in the rest."}, "notes": ["The remaining notes are on the crystal's structure and ground state.", "r²SCAN can give a metal moments that are too large, or that the real one lacks, and can choose the wrong order."], "caution": "The crystal's structure or ground state is in some doubt; see the notes after the results.", "values": {"log_moment_slope_with_log_volume": 0.55, "hydrostatic_bulk_modulus_GPa": 135}, "structure": {"cell": {"a": 3.073, "c": 15.414}, "sites": [["Mg", "2g", 0, 0, 0.1988], ["Mg", "2g", 0, 0, 0.3994], ["Mn", "1a", 0, 0, 0], ["Rh", "1d", 0.5, 0.5, 0.5], ["Rh", "2h", 0.5, 0.5, 0.0948], ["Rh", "2h", 0.5, 0.5, 0.2986]], "relaxed_in": "r²SCAN", "starting_structure": "a calculated one from the Alexandria database"}, "ground_state": {"method": "r²SCAN", "program": "dft", "energy_above_hull_meV_per_atom": 6, "magnetic_order": "antiferromagnetic"}, "notes_on_the_results": {"notes": ["With 2% less and more volume (steps of 0.02 in ln V), and the shape and atoms relaxed, in the same magnetic order, the pressure changes by +2.83 and −2.57 GPa, which is a bulk modulus of 135 GPa. Each 1% of volume changes a by 0.33% and c by 0.34%.", "The integral of the spin density's size, which is 0.46 μB per atom, changes by −1.11% when squeezed and by +1.10% when stretched, so d ln m/d ln V is 0.55.", "The remaining notes are on the crystal's structure and ground state.", "In its magnetic order, a distortion shifts atoms by up to 0.02 Å, which is averaged out in the structure that is given."]}, "run_times": {"this_property": ["r²SCAN relaxation in a fixed cell, 8 runs (40 atoms, 144 k-points, spin-polarised): from 2.0 min (1 step) to 4.3 min (4 steps) on 16 vCPUs (Intel Xeon), summing to 24 min."]}}